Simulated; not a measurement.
{"series": "Exchange of hydroxide, oxide or water for C₂H₄O₂, to give M(VI) with 1 × acetate, at a net charge of −2", "what_changes": "the element M", "about": "These values are gathered from the members' own records, and the series may have further members that aren't given here. A pair of members is compared in the methods that have both. The methods disagree on it if two put it in opposite orders, each by more than any stated margin, and it's otherwise too close to tell if one is within that margin. Signs are counted likewise. A percentage is null where the mean size is within the margin. Agreement between methods doesn't show that they're right.", "quantities": [{"quantity": "log₁₀ K of exchange, with 12 outer waters", "methods_and_checks": ["Single points in def2-TZVPD and SMD water, with any CCSD(T) in a local approximation (DLPNO) and near its basis limit, on B3LYP-D4's structures and vibrations of the lowest forms that a learned potential proposed, at 25 °C. Any CCSD(T) has ωB97M-V's outer waters. All methods share their arrangements, which scatter by about 6 kJ/mol a solute, so small differences between members may be chance. We found too few measured constants of this sort to check it. As a rough guide, this is the check of our binding constants. Against 553 binding constants that were measured, or follow from measured constants, ωB97M-V's values with 12 outer waters were 2.5 powers of ten off on average (50% of their mean size), with a mean error of +1.8.", "The local approximation can err more for a metal's oxo ions than for other species. On seven such reactions it was within 0.04 eV of canonical CCSD(T) for four, and off by 1.0, 2.2 and 2.3 powers of ten for the rest, the last being for HMnO₄'s pKa with no outer waters, which it puts at −2.0 against the canonical −4.3 (about 50% off)."], "members": [{"member": "Mo", "note": "[MoO₄]²⁻ + C₂H₄O₂ ⇌ [MoO₃(C₂H₃O₂)(OH)]²⁻. Its record lists a doubt.", "ωB97M-V": -1.4, "PBE0-D3(BJ)": -3.8, "r²SCAN-D4": -3.1, "CCSD(T)": -1.3}, {"member": "W", "note": "[WO₄]²⁻ + C₂H₄O₂ + H₂O ⇌ [WO₂(C₂H₃O₂)(OH)₃]²⁻.", "ωB97M-V": -1.4, "PBE0-D3(BJ)": -6.1, "r²SCAN-D4": -3.1, "CCSD(T)": -3.3}], "agreement": {"margin": 0.5, "all methods": {"on_each_member's_sign": {"agree": 2, "disagree": 0}, "on_each_pair's_order": {"agree": 0, "disagree": 0, "too_close_to_tell": 1}}, "PBE0-D3(BJ) against ωB97M-V": {"on_each_member's_sign": {"agree": 2, "disagree": 0}, "on_each_pair's_order": {"agree": 0, "disagree": 0, "too_close_to_tell": 1}, "mean_difference": -3.55, "mean_absolute_difference_as_percent_of_the_mean_size": 253.6, "mean_absolute_difference_in_changes_between_members_as_percent_of_their_mean_size": null}, "r²SCAN-D4 against ωB97M-V": {"on_each_member's_sign": {"agree": 2, "disagree": 0}, "on_each_pair's_order": {"agree": 0, "disagree": 0, "too_close_to_tell": 1}, "mean_difference": -1.7, "mean_absolute_difference_as_percent_of_the_mean_size": 121.4, "mean_absolute_difference_in_changes_between_members_as_percent_of_their_mean_size": null}, "CCSD(T) against ωB97M-V": {"on_each_member's_sign": {"agree": 2, "disagree": 0}, "on_each_pair's_order": {"agree": 0, "disagree": 0, "too_close_to_tell": 1}, "mean_difference": -0.9, "mean_absolute_difference_as_percent_of_the_mean_size": 71.4, "mean_absolute_difference_in_changes_between_members_as_percent_of_their_mean_size": null}}}, {"quantity": "log₁₀ K of exchange, with no outer waters", "methods_and_checks": ["Single points in def2-TZVPD and SMD water, with any CCSD(T) in a local approximation (DLPNO) and near its basis limit, on B3LYP-D4's structures and vibrations of the lowest forms that a learned potential proposed, at 25 °C. Each species' form was chosen by ωB97M-V, allowing for outer waters, and so needn't be its lowest without them, or in another method. We found too few measured constants of this sort to check it. As a rough guide, this is the check of our binding constants. Against 553 binding constants that were measured, or follow from measured constants, ωB97M-V's values with no outer waters were 9.3 powers of ten off on average (185% of their mean size), with a mean error of +9.3.", "The local approximation can err more for a metal's oxo ions than for other species. On seven such reactions it was within 0.04 eV of canonical CCSD(T) for four, and off by 1.0, 2.2 and 2.3 powers of ten for the rest, the last being for HMnO₄'s pKa with no outer waters, which it puts at −2.0 against the canonical −4.3 (about 50% off)."], "members": [{"member": "Mo", "note": "[MoO₄]²⁻ + C₂H₄O₂ ⇌ [MoO₃(C₂H₃O₂)(OH)]²⁻. Its record lists a doubt.", "ωB97M-V": -2.5, "PBE0-D3(BJ)": -3.3, "r²SCAN-D4": -2.3, "LC-ωPBE-D3(BJ)": -2.8, "CCSD(T)": -2.4}, {"member": "W", "note": "[WO₄]²⁻ + C₂H₄O₂ + H₂O ⇌ [WO₂(C₂H₃O₂)(OH)₃]²⁻.", "ωB97M-V": -2.6, "PBE0-D3(BJ)": -4.1, "r²SCAN-D4": -1.5, "LC-ωPBE-D3(BJ)": -3.1, "CCSD(T)": -4.5}], "agreement": {"margin": 0.5, "all methods": {"on_each_member's_sign": {"agree": 2, "disagree": 0}, "on_each_pair's_order": {"agree": 0, "disagree": 1}}, "PBE0-D3(BJ) against ωB97M-V": {"on_each_member's_sign": {"agree": 2, "disagree": 0}, "on_each_pair's_order": {"agree": 0, "disagree": 0, "too_close_to_tell": 1}, "mean_difference": -1.15, "mean_absolute_difference_as_percent_of_the_mean_size": 45.1, "mean_absolute_difference_in_changes_between_members_as_percent_of_their_mean_size": null}, "r²SCAN-D4 against ωB97M-V": {"on_each_member's_sign": {"agree": 2, "disagree": 0}, "on_each_pair's_order": {"agree": 0, "disagree": 0, "too_close_to_tell": 1}, "mean_difference": 0.65, "mean_absolute_difference_as_percent_of_the_mean_size": 25.5, "mean_absolute_difference_in_changes_between_members_as_percent_of_their_mean_size": null}, "LC-ωPBE-D3(BJ) against ωB97M-V": {"on_each_member's_sign": {"agree": 2, "disagree": 0}, "on_each_pair's_order": {"agree": 0, "disagree": 0, "too_close_to_tell": 1}, "mean_difference": -0.4, "mean_absolute_difference_as_percent_of_the_mean_size": 15.7, "mean_absolute_difference_in_changes_between_members_as_percent_of_their_mean_size": null}, "CCSD(T) against ωB97M-V": {"on_each_member's_sign": {"agree": 2, "disagree": 0}, "on_each_pair's_order": {"agree": 0, "disagree": 0, "too_close_to_tell": 1}, "mean_difference": -0.9, "mean_absolute_difference_as_percent_of_the_mean_size": 39.2, "mean_absolute_difference_in_changes_between_members_as_percent_of_their_mean_size": null}}}, {"quantity": "the product's shortest bond from the centre to that ligand, in Å", "methods_and_checks": ["B3LYP-D4 in C-PCM water, with no outer waters. Each species' form was chosen by ωB97M-V, allowing for outer waters, and so needn't be its lowest without them, or in another method."], "members": [{"member": "Mo", "note": "In [MoO₃(C₂H₃O₂)(OH)]²⁻.", "B3LYP-D4": 2.482}, {"member": "W", "note": "In [WO₂(C₂H₃O₂)(OH)₃]²⁻.", "B3LYP-D4": 2.335}]}]}